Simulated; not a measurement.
{"formula": "NaHgCdF6", "space_group": "Pc", "property": "electric field gradients and quadrupole couplings", "method": {"name": "r²SCAN", "program": "dft", "known_error": "These runs use the DFT code's usual PAW data, as the ground state did."}, "notes": ["The gradients are for atoms at rest. Vzz is the tensor's principal value of largest size. A coupling is the size of eQVzz/h, for the isotope's tabulated quadrupole moment Q (Stone, IAEA, INDC(NDS)-0833, 2021). A site's number counts its element's sites in the structure's order.", "Spin–orbit coupling is left out, which can move the gradients at and beside Hg. In our tests it moved some heavy elements' by next to nothing, and Bi's in Bi₂Se₃ by over half.", "We haven't compared a gradient at Hg with measurement, so the known error doesn't cover it.", "The gradients are those of the magnetic state, whose order, uneven filling of the orbitals or slight distortion can give a site a gradient or an asymmetry that the structure's symmetry forbids. Where it makes a site's atoms differ, the largest is given. An NQR line leaves out the hyperfine field of that order, which would split it.", "The remaining notes are on the crystal's structure and ground state.", "r²SCAN can choose the wrong magnetic order, or give one to a crystal that really has none."], "caution": "Some of these results are doubtful; see the notes after them.", "structure": {"cell": {"a": 3.93, "b": 5.386, "c": 12.144, "beta": 108.84}, "sites": [["Na", "2a", 0, 0.2407, 0], ["Hg", "2a", 0.3375, 0.2481, 0.335], ["Cd", "2a", 0.6336, 0.2605, 0.658], ["F", "2a", 0.117, 0.0629, 0.6551], ["F", "2a", 0.247, 0.4392, 0.1804], ["F", "2a", 0.4297, 0.0251, 0.4813], ["F", "2a", 0.5521, 0.49, 0.0094], ["F", "2a", 0.7493, 0.0074, 0.3189], ["F", "2a", 0.9143, 0.4977, 0.8329]], "relaxed_in": "r²SCAN", "starting_structure": "a calculated one from the Alexandria database"}, "values": {"sites": {"Na": {"Vzz_1e21_V_per_m2": -0.93, "asymmetry": 0.53, "isotope": "23Na", "quadrupole_coupling_size_MHz": 2.34, "highest_NQR_line_MHz": 1.22}, "Hg": {"Vzz_1e21_V_per_m2": 9.88, "asymmetry": 0.94, "Vzz_axis": "at 63° to its shortest bond (to F)", "isotope": "201Hg", "quadrupole_coupling_size_MHz": 92.5, "highest_NQR_line_MHz": 52.6}, "Cd": {"Vzz_1e21_V_per_m2": 7.17, "asymmetry": 0.26}, "F1": {"Vzz_1e21_V_per_m2": 5.67, "asymmetry": 0.51}, "F2": {"Vzz_1e21_V_per_m2": 17.6, "asymmetry": 0.22}, "F3": {"Vzz_1e21_V_per_m2": 17.7, "asymmetry": 0.15}, "F4": {"Vzz_1e21_V_per_m2": 4.85, "asymmetry": 0.71}, "F5": {"Vzz_1e21_V_per_m2": 15.4, "asymmetry": 0.19}, "F6": {"Vzz_1e21_V_per_m2": 15.3, "asymmetry": 0.18}}}, "ground_state": {"method": "r²SCAN", "program": "dft", "energy_above_hull_meV_per_atom": 54, "magnetic_order": "antiferromagnetic", "kind_of_order_is_decided_in_this_method": false}, "notes_on_the_results": {"notes": ["Where the asymmetry is near 1, Vzz's sign and axis say little.", "The remaining notes are on the crystal's structure and ground state.", "The crystal's relaxation began in space group P4_2nm with 18 atoms in the primitive cell, and didn't keep that symmetry.", "The magnetic order is undecided, since the lowest states are too close to rank with confidence.", "The gap depends on the order: in r²SCAN and on the same k-points, another state, with a net moment of 1.0 μB per formula unit, has a gap that is 0.13 eV narrower.", "At its size, the gap in r²SCAN is typically 20 to 40% too narrow, by our tests, and can be under half the real one."]}, "run_times": {"this_property": ["r²SCAN single point with electric field gradients (36 atoms, 192 k-points, spin-polarised): 2.7 min on 16 vCPUs (Intel Xeon)."]}}